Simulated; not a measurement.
{"material": "amorphous Al₂O₃ on GaAs", "family": "amorphous oxides melted in DFT on cubic channels", "design": {"channel": "GaAs", "host": "Al", "guest": null, "share": 0.5, "nitrogen": 0}, "what": "one periodic stack of amorphous Al₂O₃ and GaAs(001), with two interfaces", "formula": "Al62Ga48As40O105", "method": "A stack is periodic, with two abrupt interfaces on GaAs(001), and has no native oxide, interlayer, hydrogen or fixed charge. Both of the channel's faces end in Ga. The insulator has just enough extra anions to take the electrons of the faces' cut bonds. The insulator was first melted and quenched between the faces by the learned potential PET-MAD. It was melted again by Langevin dynamics in r²SCAN (420 eV, Γ point, steps of 3 fs, every mass set to 25 u), for 3.6 ps at 4500 K, and cooled over 8.1 ps. The channel was held as the potential had left it, and its outer three planes were freed below 1100 K. Then r²SCAN relaxed it for up to about eight steps at one k-point, with the channel's inner planes held, and lined up the two sides by the potentials at their atoms. The insulator's edges are medians over 6 cells of the glass alone, which PET-MAD quenched and r²SCAN relaxed. They are from PBE0 with 1/ε∞ of exact exchange, in one snapshot of PET-MAD's zero-point and 300 K vibrations. The channel's edges are HSE06's at r²SCAN's lattice, with the valence edge raised as spin–orbit coupling raises r²SCAN's. The code is our DFT code, but for the channel's lattice and spin–orbit shift and the glass's ε∞, which are VASP's.", "check_against_measurements": {"summary": "This method failed its check, on eight pairs whose measured values were already known, all by internal photoemission in one group. The insulator's conduction edge over the channel's valence edge was 0.46 eV off about its mean miss (root mean square), where 0.35 was asked. The same stacks gave about 0.6 without the DFT melt, and one value for every pair would give 0.22. The edge lay 0.4 eV too low on silicon, on average, with ZrO₂'s 0.9 eV too low, and 0.4 eV too high on Ge and GaAs. Barriers for holes weren't scored. The channel's gap, which the barrier for electrons subtracts, is unchecked, as are the density, the permittivity and the bonds.", "properties": {}}, "caveats": ["The channel's faces keep much of the shape that the potential gave them. In trials, about three quarters of silicon's bonds to the insulator outlasted the DFT melt, and a third of Ge's and GaAs's. A silica-rich glass may melt only in part, as half or more of a silica layer's bonds outlasted it too.", "A stack has a gap if r²SCAN gives it over 0.3 eV at its one k-point. The others are averaged in, and the mean is unsound if they are the majority.", "By our own rule, a cell is partly crystallised if its cations' strongest Bragg peak is over half a perfect crystal's. Glassy ones have 0.15 to 0.4 of it, and some lie between.", "The hybrid's gaps of these glasses can miss those of real films by about 2 eV either way. Silica's is 9.9 eV against a measured 8.9 (Afanas'ev and Stesmans, 2000)."], "against_photoemission": "In this design's mean, the insulator's conduction edge over the channel's valence edge is 0.31 eV above one group's measured value, and the barrier for holes is 0.88 eV above what follows from that group's gap of the insulator. Without the DFT melt, the insulator's conduction edge over the channel's valence edge is 0.15 eV above one group's measured value, and the barrier for holes is 1.05 eV above what follows from that group's gap of the insulator.", "this_stack": {"electron_barrier_ev": 2.723, "hole_barrier_ev": 3.295, "r2scan_gap_at_one_k_point_ev": 1.736}, "mean_of_all_stacks": {"electron_barrier_ev": 2.508, "hole_barrier_ev": 3.51, "percent_with_a_gap": 100.0}, "partly_crystallised": false, "strongest_bragg_peak_of_the_cations": 0.235, "mean_atom_of_the_channel_faces": {"bonds_to_insulator_anions": 2.0, "bonds_to_insulator_cations": 0.25, "bonds_along_the_face": 0.0, "share_with_under_four_bonds": 0.062}, "largest_force_left_ev_angstrom": 0.072, "without_the_dft_melt": {"electron_barrier_ev": 2.933, "hole_barrier_ev": 3.086}, "share_of_face_bonds_that_outlasted_the_dft_melt": 0.43, "share_of_insulator_bonds_that_outlasted_it": 0.09, "oxygen_oxygen_bonds": 0, "structure_from_learned_potential": {"lattice_angstrom": [[11.336, 0.0, 0.0], [0.0, 11.336, 0.0], [0.0, 0.0, 31.076]], "sites_fractional": [["Ga", 0.9799, 0.0105, 0.4621], ["Ga", 0.2724, 0.2736, 0.4627], ["Ga", 0.0235, 0.5064, 0.4456], ["Ga", 0.2411, 0.7396, 0.4603], ["Ga", 0.4646, 0.9637, 0.4448], ["Ga", 0.7791, 0.2805, 0.4531], ["Ga", 0.4996, 0.4938, 0.461], ["Ga", 0.7814, 0.7939, 0.4598], ["As", 0.1389, 0.3661, 0.4053], ["As", 0.381, 0.1358, 0.41], ["As", 0.1231, 0.8847, 0.4175], ["As", 0.3798, 0.6274, 0.4133], ["As", 0.627, 0.3804, 0.4119], ["As", 0.8756, 0.1304, 0.4095], ["As", 0.6356, 0.8777, 0.4103], ["As", 0.8789, 0.639, 0.4139], ["Ga", 0.0033, 0.2505, 0.363], ["Ga", 0.2505, 0.0043, 0.3671], ["Ga", 0.0058, 0.7593, 0.3666], ["Ga", 0.2582, 0.5046, 0.3648], ["Ga", 0.5078, 0.2516, 0.3641], ["Ga", 0.751, 0.0043, 0.3637], ["Ga", 0.5023, 0.7488, 0.3658], ["Ga", 0.7522, 0.5076, 0.3665], ["As", 0.125, 0.125, 0.3192], ["As", 0.375, 0.375, 0.3192], ["As", 0.125, 0.625, 0.3192], ["As", 0.375, 0.875, 0.3192], ["As", 0.625, 0.125, 0.3192], ["As", 0.875, 0.375, 0.3192], ["As", 0.625, 0.625, 0.3192], ["As", 0.875, 0.875, 0.3192], ["Ga", 0.0, 0.0, 0.2736], ["Ga", 0.25, 0.25, 0.2736], ["Ga", 0.0, 0.5, 0.2736], ["Ga", 0.25, 0.75, 0.2736], ["Ga", 0.5, 0.0, 0.2736], ["Ga", 0.75, 0.25, 0.2736], ["Ga", 0.5, 0.5, 0.2736], ["Ga", 0.75, 0.75, 0.2736], ["As", 0.125, 0.375, 0.228], ["As", 0.375, 0.125, 0.228], ["As", 0.125, 0.875, 0.228], ["As", 0.375, 0.625, 0.228], ["As", 0.625, 0.375, 0.228], ["As", 0.875, 0.125, 0.228], ["As", 0.625, 0.875, 0.228], ["As", 0.875, 0.625, 0.228], ["Ga", 0.0, 0.25, 0.1824], ["Ga", 0.25, 0.0, 0.1824], ["Ga", 0.0, 0.75, 0.1824], ["Ga", 0.25, 0.5, 0.1824], ["Ga", 0.5, 0.25, 0.1824], ["Ga", 0.75, 0.0, 0.1824], ["Ga", 0.5, 0.75, 0.1824], ["Ga", 0.75, 0.5, 0.1824], ["As", 0.125, 0.125, 0.1368], ["As", 0.375, 0.375, 0.1368], ["As", 0.125, 0.625, 0.1368], ["As", 0.375, 0.875, 0.1368], ["As", 0.625, 0.125, 0.1368], ["As", 0.875, 0.375, 0.1368], ["As", 0.625, 0.625, 0.1368], ["As", 0.875, 0.875, 0.1368], ["Ga", 0.0004, 0.002, 0.0938], ["Ga", 0.2435, 0.2569, 0.0925], ["Ga", 0.9987, 0.5053, 0.0915], ["Ga", 0.2487, 0.7519, 0.0906], ["Ga", 0.5004, 0.0055, 0.0901], ["Ga", 0.7465, 0.2498, 0.0911], ["Ga", 0.4998, 0.5019, 0.0906], ["Ga", 0.744, 0.7557, 0.0901], ["As", 0.1333, 0.3926, 0.0454], ["As", 0.3693, 0.139, 0.0475], ["As", 0.1218, 0.8843, 0.0446], ["As", 0.3804, 0.6356, 0.0453], ["As", 0.6208, 0.3748, 0.0446], ["As", 0.8878, 0.1326, 0.0498], ["As", 0.6357, 0.8953, 0.0415], ["As", 0.8648, 0.6207, 0.0449], ["Ga", 0.9878, 0.2842, 0.0067], ["Ga", 0.2561, 0.0097, 0.002], ["Ga", 0.9579, 0.7854, 0.0118], ["Ga", 0.2609, 0.514, 0.9978], ["Ga", 0.4632, 0.2876, 0.001], ["Ga", 0.7819, 0.019, 0.9965], ["Ga", 0.4886, 0.7827, 0.0031], ["Ga", 0.7529, 0.4818, 0.9964], ["O", 0.2078, 0.3623, 0.6154], ["O", 0.619, 0.1964, 0.789], ["Al", 0.2119, 0.0894, 0.8356], ["Al", 0.6839, 0.8274, 0.7364], ["O", 0.0895, 0.1898, 0.5933], ["Al", 0.8234, 0.4026, 0.5363], ["O", 0.4003, 0.1467, 0.7356], ["O", 0.8938, 0.6212, 0.6354], ["O", 0.4305, 0.9977, 0.9166], ["Al", 0.5574, 0.8456, 0.8101], ["Al", 0.7215, 0.2021, 0.5646], ["O", 0.0388, 0.751, 0.7276], ["O", 0.1895, 0.5674, 0.9501], ["Al", 0.3315, 0.9129, 0.6412], ["O", 0.001, 0.1311, 0.5054], ["Al", 0.8128, 0.758, 0.6452], ["O", 0.4781, 0.2039, 0.9492], ["O", 0.5655, 0.1807, 0.5781], ["O", 0.403, 0.8447, 0.4752], ["O", 0.6036, 0.5403, 0.5023], ["O", 0.2863, 0.5396, 0.5558], ["Al", 0.4624, 0.1479, 0.6828], ["O", 0.6315, 0.4484, 0.6604], ["O", 0.7064, 0.3396, 0.9257], ["Al", 0.1354, 0.2034, 0.9216], ["O", 0.3564, 0.5828, 0.6285], ["O", 0.5704, 0.9187, 0.6008], ["O", 0.5142, 0.3862, 0.8965], ["O", 0.727, 0.3669, 0.5793], ["Al", 0.371, 0.4088, 0.9168], ["Al", 0.4601, 0.5726, 0.8436], ["O", 0.2822, 0.8038, 0.681], ["O", 0.9427, 0.9838, 0.8974], ["O", 0.9497, 0.8333, 0.8068], ["O", 0.2948, 0.8464, 0.5906], ["Al", 0.8442, 0.456, 0.8279], ["Al", 0.9005, 0.2328, 0.6506], ["O", 0.0664, 0.5122, 0.5836], ["O", 0.0946, 0.1601, 0.8693], ["O", 0.4619, 0.7196, 0.8213], ["Al", 0.2537, 0.2216, 0.7421], ["O", 0.7266, 0.0227, 0.6567], ["O", 0.7536, 0.7957, 0.593], ["Al", 0.2342, 0.484, 0.5078], ["O", 0.9127, 0.8725, 0.6565], ["O", 0.7218, 0.3569, 0.8277], ["Al", 0.5788, 0.7613, 0.5994], ["O", 0.486, 0.4197, 0.5837], ["O", 0.3576, 0.8853, 0.9889], ["Al", 0.6049, 0.3586, 0.7019], ["O", 0.8683, 0.8769, 0.9745], ["O", 0.3217, 0.569, 0.7983], ["O", 0.9742, 0.0949, 0.6586], ["O", 0.396, 0.6027, 0.7225], ["O", 0.2551, 0.133, 0.4885], ["Al", 0.1976, 0.6574, 0.8015], ["O", 0.1639, 0.6807, 0.8551], ["O", 0.3959, 0.2433, 0.6465], ["Al", 0.7977, 0.9, 0.5449], ["Al", 0.3542, 0.1384, 0.9193], ["O", 0.4726, 0.7201, 0.5566], ["Al", 0.6692, 0.4875, 0.906], ["Al", 0.6029, 0.3587, 0.7863], ["Al", 0.6917, 0.6277, 0.5349], ["O", 0.8373, 0.5617, 0.5433], ["O", 0.7086, 0.3986, 0.7443], ["Al", 0.0602, 0.3507, 0.5933], ["O", 0.5012, 0.462, 0.8065], ["O", 0.4881, 0.9901, 0.807], ["O", 0.9539, 0.3319, 0.5519], ["O", 0.8234, 0.1696, 0.6068], ["Al", 0.9429, 0.7033, 0.7725], ["O", 0.8622, 0.3653, 0.9827], ["Al", 0.5575, 0.0288, 0.5633], ["Al", 0.6084, 0.7507, 0.8987], ["O", 0.6866, 0.8043, 0.6775], ["Al", 0.882, 0.8599, 0.917], ["Al", 0.843, 0.9417, 0.7931], ["O", 0.2293, 0.0371, 0.6407], ["O", 0.1546, 0.9875, 0.5495], ["O", 0.6079, 0.1433, 0.8726], ["Al", 0.378, 0.468, 0.7581], ["Al", 0.379, 0.8314, 0.5348], ["Al", 0.1172, 0.8262, 0.8727], ["Al", 0.7367, 0.0957, 0.7077], ["O", 0.2477, 0.7958, 0.914], ["O", 0.9841, 0.7531, 0.8959], ["O", 0.352, 0.5448, 0.8875], ["Al", 0.9458, 0.1056, 0.8651], ["O", 0.155, 0.3499, 0.5055], ["Al", 0.2372, 0.6398, 0.9043], ["Al", 0.8653, 0.667, 0.8684], ["O", 0.7584, 0.1275, 0.9563], ["O", 0.7187, 0.7715, 0.5146], ["O", 0.2284, 0.3847, 0.7523], ["Al", 0.016, 0.2874, 0.5035], ["Al", 0.407, 0.7073, 0.7666], ["O", 0.8302, 0.7578, 0.7352], ["Al", 0.4433, 0.2718, 0.5926], ["Al", 0.9937, 0.5151, 0.6624], ["Al", 0.3814, 0.6774, 0.6718], ["O", 0.1821, 0.2033, 0.6911], ["O", 0.5912, 0.6056, 0.877], ["O", 0.8766, 0.9064, 0.4899], ["O", 0.4215, 0.9904, 0.5385], ["Al", 0.495, 0.0253, 0.8636], ["O", 0.353, 0.1222, 0.8616], ["O", 0.7021, 0.0326, 0.5423], ["O", 0.322, 0.1885, 0.5745], ["O", 0.8525, 0.2233, 0.8799], ["O", 0.4543, 0.0009, 0.6636], ["O", 0.2684, 0.2875, 0.9153], ["O", 0.9649, 0.3685, 0.6397], ["O", 0.1707, 0.9451, 0.8464], ["Al", 0.5255, 0.0861, 0.7651], ["O", 0.9152, 0.9787, 0.5751], ["O", 0.9165, 0.3842, 0.4737], ["O", 0.8646, 0.6119, 0.8136], ["O", 0.2379, 0.7734, 0.5183], ["O", 0.7063, 0.8676, 0.7942], ["O", 0.0742, 0.5883, 0.7805], ["O", 0.6237, 0.6049, 0.5887], ["O", 0.0277, 0.7535, 0.5697], ["O", 0.8507, 0.9911, 0.737], ["Al", 0.6285, 0.4552, 0.6066], ["O", 0.2591, 0.7719, 0.7683], ["Al", 0.1765, 0.8184, 0.7227], ["O", 0.5028, 0.7669, 0.9423], ["Al", 0.9447, 0.8756, 0.7126], ["O", 0.6189, 0.9992, 0.7289], ["Al", 0.3774, 0.863, 0.9326], ["O", 0.2241, 0.0911, 0.9502], ["O", 0.1375, 0.5638, 0.6618], ["Al", 0.1162, 0.0665, 0.6788], ["O", 0.3815, 0.4162, 0.9753], ["Al", 0.1559, 0.8309, 0.5619], ["Al", 0.7299, 0.1937, 0.8376], ["O", 0.4844, 0.3682, 0.7372], ["O", 0.9404, 0.3808, 0.7881], ["O", 0.5346, 0.7896, 0.7522], ["O", 0.4864, 0.7705, 0.647], ["O", 0.8407, 0.079, 0.8215], ["O", 0.0972, 0.9521, 0.7146], ["O", 0.9658, 0.4593, 0.7156], ["Al", 0.8656, 0.0099, 0.6292], ["Al", 0.0759, 0.4472, 0.7583], ["O", 0.1974, 0.1513, 0.7858], ["O", 0.8234, 0.5166, 0.882], ["O", 0.6811, 0.5645, 0.9555], ["O", 0.1482, 0.5833, 0.4758], ["Al", 0.5857, 0.2535, 0.912], ["Al", 0.957, 0.6221, 0.5796], ["Al", 0.2124, 0.5202, 0.6143], ["Al", 0.4275, 0.5711, 0.5768], ["Al", 0.8368, 0.2546, 0.9367], ["Al", 0.0305, 0.0775, 0.56], ["O", 0.0057, 0.2302, 0.9499], ["O", 0.6082, 0.2024, 0.6935], ["O", 0.3616, 0.4123, 0.4816], ["O", 0.5683, 0.8761, 0.868], ["Al", 0.857, 0.3612, 0.7374], ["O", 0.8372, 0.2333, 0.7042], ["Al", 0.2857, 0.0773, 0.538], ["O", 0.7661, 0.7674, 0.897], ["Al", 0.5947, 0.9264, 0.6593], ["Al", 0.239, 0.2074, 0.6272], ["O", 0.7534, 0.269, 0.5115]]}, "structure_after_r2scan_melt": {"lattice_angstrom": [[11.336, 0.0, 0.0], [0.0, 11.336, 0.0], [0.0, 0.0, 31.076]], "sites_fractional": [["Ga", 0.9461, 0.9941, 0.454], ["Ga", 0.2735, 0.2805, 0.4565], ["Ga", 0.9981, 0.4779, 0.4491], ["Ga", 0.256, 0.7782, 0.4674], ["Ga", 0.4673, 0.972, 0.4492], ["Ga", 0.7746, 0.2723, 0.454], ["Ga", 0.5, 0.4824, 0.4566], ["Ga", 0.7623, 0.7759, 0.4683], ["As", 0.134, 0.3677, 0.4047], ["As", 0.3688, 0.1283, 0.4115], ["As", 0.1122, 0.8748, 0.4185], ["As", 0.3679, 0.6257, 0.4184], ["As", 0.6277, 0.3749, 0.4072], ["As", 0.8635, 0.1293, 0.4037], ["As", 0.6169, 0.8643, 0.4118], ["As", 0.8634, 0.6265, 0.4157], ["Ga", 0.0017, 0.2478, 0.3623], ["Ga", 0.2392, 0.9995, 0.3676], ["Ga", 0.9938, 0.7465, 0.3687], ["Ga", 0.2547, 0.5074, 0.3643], ["Ga", 0.5021, 0.2483, 0.3642], ["Ga", 0.7377, 0.9928, 0.3636], ["Ga", 0.4925, 0.7379, 0.3678], ["Ga", 0.7517, 0.5037, 0.3644], ["As", 0.125, 0.125, 0.3192], ["As", 0.375, 0.375, 0.3192], ["As", 0.125, 0.625, 0.3192], ["As", 0.375, 0.875, 0.3192], ["As", 0.625, 0.125, 0.3192], ["As", 0.875, 0.375, 0.3192], ["As", 0.625, 0.625, 0.3192], ["As", 0.875, 0.875, 0.3192], ["Ga", 0.0, 0.0, 0.2736], ["Ga", 0.25, 0.25, 0.2736], ["Ga", 0.0, 0.5, 0.2736], ["Ga", 0.25, 0.75, 0.2736], ["Ga", 0.5, 0.0, 0.2736], ["Ga", 0.75, 0.25, 0.2736], ["Ga", 0.5, 0.5, 0.2736], ["Ga", 0.75, 0.75, 0.2736], ["As", 0.125, 0.375, 0.228], ["As", 0.375, 0.125, 0.228], ["As", 0.125, 0.875, 0.228], ["As", 0.375, 0.625, 0.228], ["As", 0.625, 0.375, 0.228], ["As", 0.875, 0.125, 0.228], ["As", 0.625, 0.875, 0.228], ["As", 0.875, 0.625, 0.228], ["Ga", 0.0, 0.25, 0.1824], ["Ga", 0.25, 0.0, 0.1824], ["Ga", 0.0, 0.75, 0.1824], ["Ga", 0.25, 0.5, 0.1824], ["Ga", 0.5, 0.25, 0.1824], ["Ga", 0.75, 0.0, 0.1824], ["Ga", 0.5, 0.75, 0.1824], ["Ga", 0.75, 0.5, 0.1824], ["As", 0.125, 0.125, 0.1368], ["As", 0.375, 0.375, 0.1368], ["As", 0.125, 0.625, 0.1368], ["As", 0.375, 0.875, 0.1368], ["As", 0.625, 0.125, 0.1368], ["As", 0.875, 0.375, 0.1368], ["As", 0.625, 0.625, 0.1368], ["As", 0.875, 0.875, 0.1368], ["Ga", 0.0056, 0.9941, 0.0923], ["Ga", 0.2519, 0.2449, 0.092], ["Ga", 0.9976, 0.5069, 0.09], ["Ga", 0.2566, 0.7471, 0.0882], ["Ga", 0.5026, 0.0003, 0.0928], ["Ga", 0.7489, 0.2553, 0.0916], ["Ga", 0.4991, 0.5028, 0.0903], ["Ga", 0.7516, 0.76, 0.0885], ["As", 0.1327, 0.3818, 0.0491], ["As", 0.3752, 0.1141, 0.0482], ["As", 0.1377, 0.8872, 0.0429], ["As", 0.3771, 0.6235, 0.0387], ["As", 0.6298, 0.3843, 0.0448], ["As", 0.8812, 0.1241, 0.0508], ["As", 0.6413, 0.9074, 0.0455], ["As", 0.8839, 0.6388, 0.0402], ["Ga", 0.9973, 0.2622, 0.0105], ["Ga", 0.2711, 0.9983, 0.9889], ["Ga", 0.0001, 0.7877, 0.998], ["Ga", 0.253, 0.4726, 0.9902], ["Ga", 0.4907, 0.2606, 0.0083], ["Ga", 0.7859, 0.0151, 0.9924], ["Ga", 0.5276, 0.7587, 0.0102], ["Ga", 0.7741, 0.4932, 0.9985], ["O", 0.7548, 0.0526, 0.5589], ["O", 0.5651, 0.1077, 0.7911], ["Al", 0.7158, 0.1392, 0.7749], ["Al", 0.573, 0.6, 0.7207], ["O", 0.3521, 0.9033, 0.4849], ["Al", 0.089, 0.6383, 0.5204], ["O", 0.9291, 0.9286, 0.7473], ["O", 0.9644, 0.5684, 0.6808], ["O", 0.9184, 0.6793, 0.7572], ["Al", 0.4445, 0.0902, 0.7483], ["Al", 0.0151, 0.242, 0.5114], ["O", 0.1429, 0.4769, 0.7081], ["O", 0.1204, 0.5113, 0.8679], ["Al", 0.5031, 0.5682, 0.6279], ["O", 0.1644, 0.2957, 0.5039], ["Al", 0.2955, 0.6879, 0.6388], ["O", 0.9244, 0.6417, 0.5983], ["O", 0.4589, 0.2155, 0.5651], ["O", 0.933, 0.9175, 0.5796], ["O", 0.6084, 0.5321, 0.4943], ["O", 0.3343, 0.5726, 0.7534], ["Al", 0.6846, 0.8242, 0.8462], ["O", 0.7374, 0.0858, 0.723], ["O", 0.5105, 0.1762, 0.9605], ["Al", 0.0946, 0.4698, 0.9186], ["O", 0.7189, 0.2996, 0.7775], ["O", 0.1604, 0.6371, 0.6274], ["O", 0.6972, 0.9709, 0.8675], ["O", 0.7367, 0.7578, 0.5265], ["Al", 0.4684, 0.8186, 0.7794], ["Al", 0.2176, 0.7323, 0.9327], ["O", 0.7337, 0.7824, 0.6042], ["O", 0.8228, 0.7754, 0.8992], ["O", 0.3533, 0.7294, 0.896], ["O", 0.9908, 0.3863, 0.6211], ["Al", 0.8156, 0.9562, 0.7045], ["Al", 0.2613, 0.2206, 0.6857], ["O", 0.1503, 0.7211, 0.7243], ["O", 0.7355, 0.5593, 0.944], ["O", 0.7808, 0.7931, 0.8029], ["Al", 0.8864, 0.3756, 0.8608], ["O", 0.9682, 0.7295, 0.522], ["O", 0.118, 0.2635, 0.668], ["Al", 0.2953, 0.4929, 0.7058], ["O", 0.7231, 0.5509, 0.7366], ["O", 0.9844, 0.1971, 0.9552], ["Al", 0.054, 0.0219, 0.7436], ["O", 0.472, 0.758, 0.5308], ["O", 0.0695, 0.7931, 0.9381], ["Al", 0.5084, 0.3432, 0.6962], ["O", 0.8878, 0.8923, 0.9737], ["O", 0.3581, 0.255, 0.8932], ["O", 0.6777, 0.3189, 0.6927], ["O", 0.5907, 0.658, 0.6666], ["O", 0.5397, 0.0053, 0.5035], ["Al", 0.15, 0.8391, 0.6883], ["O", 0.3, 0.7972, 0.7957], ["O", 0.5554, 0.9102, 0.5781], ["Al", 0.3265, 0.1646, 0.5867], ["Al", 0.0179, 0.1423, 0.9037], ["O", 0.6297, 0.1625, 0.6255], ["Al", 0.6433, 0.3135, 0.8296], ["Al", 0.2855, 0.1063, 0.8752], ["Al", 0.2513, 0.9877, 0.6262], ["O", 0.133, 0.9855, 0.6971], ["O", 0.6157, 0.3567, 0.554], ["Al", 0.0255, 0.4144, 0.6776], ["O", 0.2981, 0.159, 0.7367], ["O", 0.3977, 0.6665, 0.5991], ["O", 0.8238, 0.471, 0.5487], ["O", 0.8203, 0.0972, 0.811], ["Al", 0.933, 0.8096, 0.7876], ["O", 0.8758, 0.3676, 0.9912], ["Al", 0.0749, 0.2427, 0.6127], ["Al", 0.9351, 0.8655, 0.9174], ["O", 0.7658, 0.8031, 0.7062], ["Al", 0.8586, 0.2924, 0.9408], ["Al", 0.9984, 0.3072, 0.7678], ["O", 0.3747, 0.586, 0.6701], ["O", 0.3301, 0.0061, 0.5729], ["O", 0.545, 0.878, 0.8238], ["Al", 0.1481, 0.4546, 0.8178], ["Al", 0.9926, 0.9534, 0.6313], ["Al", 0.7071, 0.7061, 0.9258], ["Al", 0.6806, 0.7919, 0.6577], ["O", 0.305, 0.8666, 0.9535], ["O", 0.2399, 0.9473, 0.8689], ["O", 0.9436, 0.4163, 0.9122], ["Al", 0.0387, 0.5995, 0.7332], ["O", 0.2292, 0.7133, 0.5233], ["Al", 0.372, 0.3091, 0.8412], ["Al", 0.6569, 0.4584, 0.9083], ["O", 0.7527, 0.1075, 0.945], ["O", 0.7964, 0.9492, 0.4788], ["O", 0.3172, 0.126, 0.6431], ["Al", 0.2097, 0.4062, 0.5458], ["Al", 0.4778, 0.637, 0.8749], ["O", 0.5125, 0.1828, 0.7068], ["Al", 0.5656, 0.2917, 0.6013], ["Al", 0.6531, 0.159, 0.6831], ["Al", 0.4288, 0.497, 0.7924], ["O", 0.321, 0.1677, 0.8211], ["O", 0.1152, 0.5749, 0.784], ["O", 0.8844, 0.0213, 0.6607], ["O", 0.6598, 0.9514, 0.6581], ["Al", 0.2943, 0.2618, 0.9441], ["O", 0.0364, 0.1683, 0.7518], ["O", 0.1077, 0.0495, 0.6133], ["O", 0.6633, 0.195, 0.4917], ["O", 0.1401, 0.1665, 0.8753], ["O", 0.4376, 0.9394, 0.7459], ["O", 0.1452, 0.3227, 0.786], ["O", 0.0814, 0.5001, 0.5515], ["O", 0.1592, 0.0177, 0.7866], ["Al", 0.5612, 0.0313, 0.8452], ["O", 0.9842, 0.0867, 0.5021], ["O", 0.9221, 0.332, 0.4775], ["O", 0.8783, 0.2224, 0.8829], ["O", 0.6032, 0.5969, 0.5819], ["O", 0.7316, 0.4167, 0.8588], ["O", 0.5765, 0.7229, 0.7521], ["O", 0.9781, 0.2022, 0.5668], ["O", 0.0272, 0.8154, 0.6542], ["O", 0.502, 0.3607, 0.8165], ["Al", 0.9423, 0.4909, 0.5806], ["O", 0.4421, 0.0196, 0.8851], ["Al", 0.2296, 0.6749, 0.7725], ["O", 0.9404, 0.0067, 0.8922], ["Al", 0.7622, 0.3957, 0.7324], ["O", 0.6227, 0.1884, 0.8677], ["Al", 0.3618, 0.8895, 0.899], ["O", 0.2495, 0.1127, 0.9495], ["O", 0.7011, 0.3294, 0.9355], ["Al", 0.6771, 0.5014, 0.5429], ["O", 0.3658, 0.3504, 0.9839], ["Al", 0.6117, 0.7557, 0.564], ["Al", 0.8137, 0.0747, 0.8654], ["O", 0.5108, 0.4623, 0.7343], ["O", 0.9191, 0.3753, 0.723], ["O", 0.3466, 0.3518, 0.6911], ["O", 0.521, 0.406, 0.6374], ["O", 0.0579, 0.8175, 0.8188], ["O", 0.2705, 0.8445, 0.6492], ["O", 0.9512, 0.3907, 0.812], ["Al", 0.8678, 0.7635, 0.5647], ["Al", 0.7596, 0.7022, 0.752], ["O", 0.1739, 0.3646, 0.9471], ["O", 0.3054, 0.4375, 0.8224], ["O", 0.5168, 0.506, 0.9017], ["O", 0.1088, 0.5744, 0.4702], ["Al", 0.6277, 0.1894, 0.9263], ["Al", 0.0183, 0.6652, 0.6415], ["Al", 0.3623, 0.6489, 0.5447], ["Al", 0.4395, 0.9156, 0.5378], ["Al", 0.2006, 0.1727, 0.7821], ["Al", 0.915, 0.0546, 0.5541], ["O", 0.1787, 0.5902, 0.9528], ["O", 0.4657, 0.6246, 0.8199], ["O", 0.4265, 0.327, 0.48], ["O", 0.608, 0.7602, 0.9623], ["Al", 0.1898, 0.895, 0.8184], ["O", 0.3285, 0.4977, 0.5376], ["Al", 0.5347, 0.2719, 0.5164], ["O", 0.6192, 0.7116, 0.8787], ["Al", 0.6565, 0.0045, 0.6048], ["Al", 0.6888, 0.0425, 0.5062], ["O", 0.2141, 0.2781, 0.5841]]}, "structure_after_r2scan": {"lattice_angstrom": [[11.336, 0.0, 0.0], [0.0, 11.336, 0.0], [0.0, 0.0, 31.076]], "sites_fractional": [["Ga", 0.9477, 0.9896, 0.4533], ["Ga", 0.2739, 0.279, 0.4572], ["Ga", 0.9939, 0.4724, 0.45], ["Ga", 0.2565, 0.7704, 0.4665], ["Ga", 0.466, 0.9705, 0.449], ["Ga", 0.7732, 0.2688, 0.4524], ["Ga", 0.5023, 0.4806, 0.4562], ["Ga", 0.7569, 0.7702, 0.469], ["As", 0.1321, 0.3671, 0.4051], ["As", 0.3656, 0.1249, 0.4112], ["As", 0.1088, 0.8705, 0.4185], ["As", 0.3683, 0.6231, 0.4181], ["As", 0.6301, 0.3746, 0.4069], ["As", 0.8649, 0.1266, 0.4037], ["As", 0.6174, 0.8579, 0.4117], ["As", 0.8621, 0.6237, 0.4176], ["Ga", 0.0013, 0.2463, 0.3622], ["Ga", 0.2375, 0.9946, 0.3674], ["Ga", 0.994, 0.7422, 0.3687], ["Ga", 0.2519, 0.5048, 0.3653], ["Ga", 0.4995, 0.246, 0.3648], ["Ga", 0.7379, 0.9905, 0.3642], ["Ga", 0.4923, 0.7381, 0.366], ["Ga", 0.7502, 0.5064, 0.3648], ["As", 0.125, 0.125, 0.3192], ["As", 0.375, 0.375, 0.3192], ["As", 0.125, 0.625, 0.3192], ["As", 0.375, 0.875, 0.3192], ["As", 0.625, 0.125, 0.3192], ["As", 0.875, 0.375, 0.3192], ["As", 0.625, 0.625, 0.3192], ["As", 0.875, 0.875, 0.3192], ["Ga", 0.0, 0.0, 0.2736], ["Ga", 0.25, 0.25, 0.2736], ["Ga", 0.0, 0.5, 0.2736], ["Ga", 0.25, 0.75, 0.2736], ["Ga", 0.5, 0.0, 0.2736], ["Ga", 0.75, 0.25, 0.2736], ["Ga", 0.5, 0.5, 0.2736], ["Ga", 0.75, 0.75, 0.2736], ["As", 0.125, 0.375, 0.228], ["As", 0.375, 0.125, 0.228], ["As", 0.125, 0.875, 0.228], ["As", 0.375, 0.625, 0.228], ["As", 0.625, 0.375, 0.228], ["As", 0.875, 0.125, 0.228], ["As", 0.625, 0.875, 0.228], ["As", 0.875, 0.625, 0.228], ["Ga", 0.0, 0.25, 0.1824], ["Ga", 0.25, 0.0, 0.1824], ["Ga", 0.0, 0.75, 0.1824], ["Ga", 0.25, 0.5, 0.1824], ["Ga", 0.5, 0.25, 0.1824], ["Ga", 0.75, 0.0, 0.1824], ["Ga", 0.5, 0.75, 0.1824], ["Ga", 0.75, 0.5, 0.1824], ["As", 0.125, 0.125, 0.1368], ["As", 0.375, 0.375, 0.1368], ["As", 0.125, 0.625, 0.1368], ["As", 0.375, 0.875, 0.1368], ["As", 0.625, 0.125, 0.1368], ["As", 0.875, 0.375, 0.1368], ["As", 0.625, 0.625, 0.1368], ["As", 0.875, 0.875, 0.1368], ["Ga", 0.0021, 0.9988, 0.0911], ["Ga", 0.2523, 0.2453, 0.092], ["Ga", 0.9991, 0.5042, 0.0907], ["Ga", 0.254, 0.7488, 0.0886], ["Ga", 0.5027, 0.0, 0.0922], ["Ga", 0.747, 0.252, 0.0908], ["Ga", 0.4989, 0.5032, 0.0898], ["Ga", 0.7504, 0.7548, 0.0889], ["As", 0.1336, 0.3801, 0.0489], ["As", 0.3755, 0.1176, 0.0473], ["As", 0.1416, 0.8915, 0.043], ["As", 0.3728, 0.6202, 0.0391], ["As", 0.6311, 0.3859, 0.0445], ["As", 0.8716, 0.1206, 0.0473], ["As", 0.6383, 0.8975, 0.0436], ["As", 0.8852, 0.6367, 0.0412], ["Ga", 0.9969, 0.259, 0.0102], ["Ga", 0.2769, 0.997, 0.9885], ["Ga", 0.0042, 0.7856, 0.9994], ["Ga", 0.2534, 0.4676, 0.9906], ["Ga", 0.4918, 0.2608, 0.0075], ["Ga", 0.7821, 0.0024, 0.9885], ["Ga", 0.5221, 0.7507, 0.0081], ["Ga", 0.778, 0.4916, 0.9982], ["O", 0.7521, 0.0435, 0.5572], ["O", 0.5693, 0.0947, 0.7907], ["Al", 0.7297, 0.1216, 0.776], ["Al", 0.5751, 0.5843, 0.7189], ["O", 0.3479, 0.9011, 0.4832], ["Al", 0.0852, 0.632, 0.5212], ["O", 0.9282, 0.9066, 0.7501], ["O", 0.9717, 0.5609, 0.6812], ["O", 0.9185, 0.6641, 0.7572], ["Al", 0.4569, 0.0714, 0.746], ["Al", 0.0129, 0.234, 0.5119], ["O", 0.1461, 0.466, 0.7076], ["O", 0.1514, 0.4702, 0.8643], ["Al", 0.4999, 0.5629, 0.6271], ["O", 0.163, 0.2888, 0.5043], ["Al", 0.2882, 0.6814, 0.6376], ["O", 0.918, 0.6346, 0.5995], ["O", 0.4577, 0.211, 0.5637], ["O", 0.9311, 0.9085, 0.5798], ["O", 0.6121, 0.5281, 0.4933], ["O", 0.3394, 0.5651, 0.7495], ["Al", 0.673, 0.8104, 0.843], ["O", 0.7278, 0.0569, 0.7251], ["O", 0.5244, 0.1668, 0.9629], ["Al", 0.106, 0.4613, 0.9149], ["O", 0.7316, 0.2847, 0.7783], ["O", 0.155, 0.6291, 0.6227], ["O", 0.6879, 0.9492, 0.8684], ["O", 0.731, 0.7484, 0.5268], ["Al", 0.4639, 0.8049, 0.7774], ["Al", 0.2258, 0.727, 0.9347], ["O", 0.7269, 0.7825, 0.6047], ["O", 0.8301, 0.7632, 0.9027], ["O", 0.3576, 0.7185, 0.8971], ["O", 0.9916, 0.3759, 0.622], ["Al", 0.8215, 0.939, 0.7087], ["Al", 0.2632, 0.2035, 0.6876], ["O", 0.1515, 0.713, 0.7246], ["O", 0.7384, 0.5479, 0.9426], ["O", 0.7758, 0.773, 0.8021], ["Al", 0.8938, 0.3653, 0.8585], ["O", 0.9659, 0.7258, 0.5237], ["O", 0.1179, 0.251, 0.67], ["Al", 0.2988, 0.4769, 0.7038], ["O", 0.7239, 0.536, 0.7327], ["O", 0.9858, 0.1919, 0.9548], ["Al", 0.0371, 0.0183, 0.7482], ["O", 0.4697, 0.7491, 0.5286], ["O", 0.0743, 0.7842, 0.94], ["Al", 0.5149, 0.3251, 0.6941], ["O", 0.8956, 0.8901, 0.9742], ["O", 0.361, 0.2523, 0.8928], ["O", 0.6802, 0.2951, 0.6923], ["O", 0.5852, 0.6521, 0.666], ["O", 0.5383, 0.0011, 0.5027], ["Al", 0.1467, 0.8375, 0.6918], ["O", 0.2974, 0.7888, 0.7938], ["O", 0.5517, 0.9027, 0.576], ["Al", 0.3272, 0.1573, 0.586], ["Al", 0.0185, 0.1325, 0.902], ["O", 0.6307, 0.152, 0.6224], ["Al", 0.651, 0.2984, 0.8285], ["Al", 0.2909, 0.0979, 0.8795], ["Al", 0.25, 0.9783, 0.6243], ["O", 0.1257, 0.9817, 0.7042], ["O", 0.6156, 0.35, 0.5528], ["Al", 0.0273, 0.4009, 0.6784], ["O", 0.308, 0.1372, 0.7377], ["O", 0.3969, 0.669, 0.5987], ["O", 0.8204, 0.4677, 0.5504], ["O", 0.8109, 0.0819, 0.8191], ["Al", 0.9325, 0.7914, 0.79], ["O", 0.8842, 0.3696, 0.9898], ["Al", 0.0753, 0.229, 0.6144], ["Al", 0.941, 0.8552, 0.9189], ["O", 0.7604, 0.7922, 0.7051], ["Al", 0.8741, 0.3001, 0.9379], ["Al", 0.9848, 0.2811, 0.7661], ["O", 0.368, 0.5687, 0.6657], ["O", 0.3245, 0.9989, 0.5717], ["O", 0.5323, 0.8649, 0.8236], ["Al", 0.1445, 0.423, 0.8117], ["Al", 0.9868, 0.9446, 0.6326], ["Al", 0.7068, 0.6956, 0.9242], ["Al", 0.6712, 0.7901, 0.6583], ["O", 0.3103, 0.8609, 0.9539], ["O", 0.2462, 0.9336, 0.8688], ["O", 0.951, 0.4193, 0.9085], ["Al", 0.0414, 0.5883, 0.7327], ["O", 0.2286, 0.708, 0.522], ["Al", 0.382, 0.2954, 0.84], ["Al", 0.6634, 0.446, 0.908], ["O", 0.7485, 0.077, 0.9366], ["O", 0.7972, 0.9403, 0.4772], ["O", 0.3153, 0.1162, 0.6418], ["Al", 0.2058, 0.398, 0.5475], ["Al", 0.478, 0.6193, 0.8746], ["O", 0.5135, 0.1621, 0.7035], ["Al", 0.5681, 0.2833, 0.6005], ["Al", 0.6529, 0.1245, 0.6805], ["Al", 0.43, 0.4788, 0.7882], ["O", 0.3373, 0.1492, 0.8236], ["O", 0.1206, 0.5589, 0.7831], ["O", 0.8757, 0.0047, 0.6621], ["O", 0.6418, 0.9496, 0.6567], ["Al", 0.2948, 0.2628, 0.9426], ["O", 0.9523, 0.1422, 0.7502], ["O", 0.1048, 0.04, 0.6164], ["O", 0.6633, 0.1888, 0.4899], ["O", 0.1449, 0.1561, 0.875], ["O", 0.4443, 0.9219, 0.7423], ["O", 0.1375, 0.2797, 0.7785], ["O", 0.0763, 0.4889, 0.551], ["O", 0.1465, 0.017, 0.7901], ["Al", 0.5588, 0.0215, 0.8445], ["O", 0.9772, 0.0801, 0.5023], ["O", 0.9195, 0.3249, 0.4783], ["O", 0.8864, 0.2174, 0.8838], ["O", 0.5969, 0.5889, 0.5803], ["O", 0.7391, 0.4039, 0.8579], ["O", 0.5775, 0.7043, 0.7541], ["O", 0.9792, 0.1916, 0.5679], ["O", 0.0235, 0.8088, 0.657], ["O", 0.513, 0.3549, 0.8178], ["Al", 0.9411, 0.4834, 0.5822], ["O", 0.4447, 0.0111, 0.8859], ["Al", 0.2339, 0.6611, 0.7713], ["O", 0.9435, 0.9947, 0.8938], ["Al", 0.7625, 0.3794, 0.7301], ["O", 0.6255, 0.177, 0.8681], ["Al", 0.37, 0.8781, 0.8975], ["O", 0.2639, 0.1073, 0.946], ["O", 0.7121, 0.3155, 0.9353], ["Al", 0.6732, 0.4942, 0.5434], ["O", 0.3708, 0.35, 0.9822], ["Al", 0.6059, 0.7475, 0.5636], ["Al", 0.8018, 0.0588, 0.8741], ["O", 0.5138, 0.4448, 0.7336], ["O", 0.9212, 0.3666, 0.7227], ["O", 0.351, 0.333, 0.6913], ["O", 0.5256, 0.3957, 0.6371], ["O", 0.0557, 0.807, 0.8212], ["O", 0.2632, 0.8385, 0.6508], ["O", 0.9695, 0.377, 0.8114], ["Al", 0.8627, 0.7566, 0.5656], ["Al", 0.7587, 0.6875, 0.7509], ["O", 0.1718, 0.3572, 0.9491], ["O", 0.305, 0.3967, 0.8082], ["O", 0.5205, 0.4917, 0.9022], ["O", 0.1043, 0.5693, 0.4709], ["Al", 0.6336, 0.1802, 0.9262], ["Al", 0.016, 0.6591, 0.6415], ["Al", 0.3605, 0.6408, 0.5445], ["Al", 0.434, 0.9097, 0.5362], ["Al", 0.2241, 0.1525, 0.7854], ["Al", 0.9131, 0.0471, 0.5548], ["O", 0.1875, 0.5793, 0.9492], ["O", 0.4516, 0.602, 0.8207], ["O", 0.4281, 0.3291, 0.4793], ["O", 0.605, 0.7466, 0.9609], ["Al", 0.1861, 0.8861, 0.8192], ["O", 0.3263, 0.4899, 0.5411], ["Al", 0.5344, 0.2649, 0.5154], ["O", 0.6195, 0.6955, 0.8766], ["Al", 0.6531, 0.9975, 0.6026], ["Al", 0.6899, 0.0358, 0.5047], ["O", 0.2134, 0.2699, 0.5846]]}, "definitions": "The barrier for holes is the channel's valence edge less the insulator's, and that for electrons is the insulator's conduction edge less the channel's. By our own rule, the glass's valence edge passes over one filled level for every 20 anions, which in oxides usually puts it 0.2 to 0.7 eV under the highest, and with nitrogen can put it further. Its conduction edge passes over up to as many empty levels that are spread over fewer than ten atoms.", "run_times": ["r²SCAN and HSE06 on the channel's crystal in our DFT code (8 atoms): 46 s on 16 vCPUs (Intel Xeon).", "melt, quench and vibrations of the glass with PET-MAD, 6 runs (125 atoms): 1,840 to 2,189 s each on 4 vCPUs (Intel Xeon).", "r²SCAN relaxation of the glass in our DFT code, 6 runs (125 atoms): 111 to 282 s each on 16 vCPUs (AMD EPYC, Intel Xeon).", "levels of the glass in our DFT code, once with HSE06 and twice with dielectric-dependent PBE0, 6 runs (125 atoms): 141 to 354 s each on 16 vCPUs (AMD EPYC, Intel Xeon).", "melt and quench of the insulator on the channel with PET-MAD, 10 runs (255 atoms): 666 to 1,733 s each on 16 vCPUs (AMD EPYC, Intel Xeon).", "r²SCAN dynamics of the stack in our DFT code, 390 runs (255 atoms): 588 to 5,120 s each on 16 vCPUs (AMD EPYC, Intel Xeon).", "r²SCAN relaxation of the stack in our DFT code, 20 runs (255 atoms): 147 to 330 s each on 16 vCPUs (AMD EPYC, Intel Xeon)."]}